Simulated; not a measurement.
{"material": "amorphous Zn₃₇Sn₃₆In₂₇ oxide", "family": "amorphous oxide semiconductors", "design": {"base": "In", "second": "Sn", "second_percent": 36, "third": "Zn", "third_percent": 37, "fourth": null, "fourth_percent": 0}, "nominal_atomic_percent": {"In": 10.82, "O": 59.92, "Sn": 14.43, "Zn": 14.83}, "method": "One cell of this glass, which learned potentials quenched from the melt and DFT then relaxed. One cell's values scatter about the glass's. Springs kept the hot anions from pairing. So fast a quench leaves more disorder than a real glass has, and the composition may really crystallise or unmix. VASP then calculated the cells in r²SCAN+rVV10 at one k-point, without spin. A cell counts as relaxed if no force is over 0.15 eV/Å. A learned potential proposes how the ions follow a strain or a field, and directions in which it slides are pinned. That can leave one cell's modulus a fifth too high. The moduli are Voigt's averages, an upper bound. Neighbours are counted within 1.32 times the cation's usual distance to its three nearest anions, and their means are over the cations. The mean bond length averages each kind of bond's median. The formation energy is from the elements' crystals and molecules, whose runs had their own cutoff and k-meshes, with no correction. The electrons' responses are plain r²SCAN's. ε∞ is from our DFT code, by perturbation theory on a 3×3×3 mesh, with the cells as VASP had relaxed them. The ions' part of κ is VASP's, with Born charges from a finite field at one k-point. The spectrum is VASP's, of independent electrons on a 3×3×3 mesh, with the empty bands raised by HSE06's shift. Tauc's line is fitted where α is 30,000 to 200,000 per cm, and no gap is given where it ends well below the cells' lowest transitions. The index is at 633 nm, from our DFT code's ε∞, with that spectrum's dispersion.", "check_against_measurements": {"summary": "Against measurements on dense films and bulk glasses of oxides and oxynitrides, this method's mean error, and its root-mean-square error in a change, were: density 1% low and 5% (45 cases); Young's modulus 18% low and 21% (29 cases); index 1% high and 3% (34 cases); dielectric constant κ 3% low and 37% (76 cases); Tauc gap 13% low and 23% (31 cases, and 1 with no value). Over amorphous materials of all sorts, they were 1% high and 2% for 50 bond lengths, and 1% high and 13% for 53 coordination numbers. No formation energy or thermal conductivity was compared. Those cases had ε∞ from VASP's finite field at one k-point, so the index and κ with our DFT code's ε∞ haven't been compared with measurements.", "properties": {"density": {"bar": "met", "least_change_taken_as_resolved": "12%"}, "Young's modulus": {"bar": "missed, with an error in a change of 21% (23% among films), against a bar of 11% and 64% for predicting no change", "least_change_taken_as_resolved": "26%"}, "refractive index": {"bar": "missed, with an error in a change of 4.1% among films, against a bar of 3.5% and 19% for predicting no change", "least_change_taken_as_resolved": "7%"}, "dielectric constant κ": {"bar": "missed, with an error in a change of 37% (45% among films), against a bar of 15% and 90% for predicting no change", "least_change_taken_as_resolved": "57%"}, "mean bond length": {"bar": "missed, with an error in a change of 2.7% among films, against a bar of 2% and 22% for predicting no change", "least_change_taken_as_resolved": "4%"}, "mean coordination number": {"bar": "missed, with an error in a change of 13% (15% among films), against a bar of 10% and 69% for predicting no change", "least_change_taken_as_resolved": "17%"}}}, "atoms_in_the_cell": {"In": 10, "O": 60, "Sn": 15, "Zn": 15}, "density_g_per_cm3": 6.474, "youngs_modulus_gpa": 116.713, "mean_coordination": 5.375, "mean_bond_length_angstrom": 2.085, "formation_energy_ev_per_atom": -1.701, "static_dielectric_constant": 15.255, "refractive_index": 2.159, "bulk_modulus_gpa": 123.764, "shear_modulus_gpa": 43.458, "electronic_dielectric_constant": 4.384, "hse06_gap_between_levels_at_gamma_ev": 2.251, "failures": [], "structure_from_the_learned_potential": {"cubic_cell_side_angstrom": 10.797, "positions_angstrom": {"In": [[4.371, 3.629, 1.78], [6.408, 5.306, 9.671], [2.79, 8.267, 6.113], [6.867, 3.023, 7.248], [9.981, 4.563, 9.708], [1.831, 0.442, 7.135], [2.757, 8.238, 3.177], [3.089, 10.241, 0.582], [7.585, 10.58, 7.512], [6.864, 9.78, 10.65]], "O": [[0.493, 5.133, 2.74], [5.774, 5.064, 0.823], [4.97, 6.967, 9.833], [0.253, 0.663, 8.558], [6.106, 3.9, 2.993], [1.659, 10.077, 3.209], [1.056, 9.425, 6.292], [2.794, 8.751, 9.817], [4.717, 5.129, 5.242], [9.829, 0.657, 1.053], [10.648, 8.728, 9.092], [8.345, 10.7, 9.48], [2.549, 5.596, 10.037], [9.021, 7.01, 8.076], [8.294, 5.529, 10.556], [3.825, 3.924, 7.718], [6.424, 3.002, 9.406], [1.047, 10.202, 0.534], [3.265, 3.191, 3.505], [8.989, 4.126, 7.694], [1.253, 7.71, 1.774], [3.571, 1.03, 1.868], [0.575, 2.044, 3.132], [6.528, 5.235, 7.622], [4.084, 9.318, 4.606], [9.702, 10.551, 3.527], [7.265, 9.696, 2.92], [8.608, 2.88, 1.512], [4.826, 10.55, 10.109], [8.387, 1.614, 6.96], [0.97, 3.732, 0.27], [6.716, 7.949, 0.722], [1.41, 6.988, 7.482], [0.732, 3.906, 8.228], [9.083, 9.374, 6.422], [0.079, 6.328, 10.414], [1.923, 4.181, 5.539], [6.858, 0.831, 0.87], [0.354, 1.745, 6.155], [3.044, 1.262, 5.395], [2.824, 1.682, 8.712], [5.488, 2.365, 5.651], [3.305, 5.662, 1.903], [6.44, 8.97, 8.433], [2.221, 6.937, 4.621], [10.157, 6.26, 5.754], [3.937, 3.011, 10.625], [4.141, 8.737, 1.658], [3.637, 9.979, 7.311], [6.635, 9.942, 5.645], [5.481, 7.077, 3.09], [9.61, 8.064, 3.418], [9.342, 8.85, 0.716], [9.547, 2.531, 9.7], [7.585, 4.404, 5.319], [4.465, 7.474, 7.145], [5.785, 1.007, 7.746], [7.319, 7.144, 5.404], [8.1, 5.927, 2.921], [8.216, 1.599, 4.116]], "Sn": [[8.37, 5.749, 6.65], [2.423, 3.687, 9.363], [4.772, 1.672, 9.314], [1.408, 5.712, 1.035], [10.277, 10.452, 10.09], [10.522, 8.145, 7.148], [4.466, 8.751, 8.804], [2.357, 1.248, 3.413], [8.26, 0.869, 2.289], [6.382, 5.639, 4.142], [3.703, 3.326, 5.594], [0.023, 9.377, 2.151], [10.11, 2.31, 7.753], [4.93, 6.91, 1.091], [8.396, 9.309, 4.564]], "Zn": [[8.123, 7.696, 1.994], [10.639, 2.578, 1.398], [6.824, 2.769, 4.33], [0.948, 5.267, 6.694], [7.872, 2.115, 10.493], [9.999, 6.147, 3.739], [4.6, 5.592, 7.166], [7.691, 4.566, 1.586], [4.81, 0.201, 5.949], [9.285, 7.424, 10.071], [10.161, 1.482, 4.569], [6.139, 8.216, 6.481], [5.487, 9.108, 3.334], [2.111, 5.109, 3.866], [1.587, 7.312, 9.424]]}}, "structure_relaxed_by_dft": {"cubic_cell_side_angstrom": 10.769, "positions_angstrom": {"In": [[4.365, 3.62, 1.781], [6.395, 5.301, 9.646], [2.78, 8.254, 6.096], [6.837, 3.021, 7.221], [9.953, 4.554, 9.69], [1.824, 0.441, 7.115], [2.743, 8.219, 3.162], [3.083, 10.224, 0.575], [7.569, 10.548, 7.489], [6.857, 9.749, 10.629]], "O": [[0.494, 5.108, 2.726], [5.754, 5.047, 0.818], [4.943, 6.949, 9.802], [0.254, 0.669, 8.534], [6.09, 3.886, 2.989], [1.651, 10.052, 3.202], [1.044, 9.411, 6.256], [2.783, 8.74, 9.799], [4.709, 5.114, 5.234], [9.792, 0.645, 1.046], [10.628, 8.718, 9.059], [8.317, 10.691, 9.455], [2.56, 5.582, 10.018], [8.992, 7.001, 8.06], [8.273, 5.516, 10.537], [3.835, 3.896, 7.708], [6.408, 3.005, 9.38], [1.045, 10.193, 0.535], [3.251, 3.183, 3.497], [8.98, 4.129, 7.685], [1.242, 7.693, 1.758], [3.579, 1.018, 1.878], [0.568, 2.038, 3.116], [6.519, 5.234, 7.603], [4.071, 9.299, 4.596], [9.679, 10.517, 3.514], [7.242, 9.672, 2.89], [8.586, 2.862, 1.524], [4.825, 10.521, 10.085], [8.366, 1.619, 6.947], [0.988, 3.71, 0.272], [6.703, 7.908, 0.701], [1.414, 6.984, 7.468], [0.74, 3.903, 8.215], [9.061, 9.357, 6.399], [0.075, 6.314, 10.393], [1.922, 4.176, 5.538], [6.819, 0.832, 0.87], [0.358, 1.755, 6.136], [3.029, 1.251, 5.383], [2.815, 1.669, 8.695], [5.468, 2.346, 5.637], [3.295, 5.657, 1.912], [6.433, 8.936, 8.405], [2.204, 6.923, 4.61], [10.135, 6.255, 5.743], [3.926, 2.987, 10.613], [4.136, 8.723, 1.653], [3.621, 9.956, 7.303], [6.618, 9.922, 5.616], [5.48, 7.061, 3.074], [9.585, 8.036, 3.406], [9.3, 8.83, 0.705], [9.533, 2.524, 9.689], [7.567, 4.381, 5.314], [4.446, 7.458, 7.124], [5.777, 0.999, 7.728], [7.31, 7.13, 5.379], [8.088, 5.897, 2.919], [8.18, 1.553, 4.132]], "Sn": [[8.351, 5.739, 6.634], [2.423, 3.671, 9.348], [4.763, 1.664, 9.292], [1.407, 5.695, 1.031], [10.25, 10.429, 10.058], [10.496, 8.13, 7.123], [4.455, 8.73, 8.782], [2.346, 1.242, 3.406], [8.229, 0.866, 2.285], [6.368, 5.622, 4.131], [3.693, 3.311, 5.581], [0.016, 9.359, 2.14], [10.085, 2.313, 7.734], [4.909, 6.891, 1.083], [8.369, 9.275, 4.543]], "Zn": [[8.099, 7.652, 1.982], [10.613, 2.556, 1.374], [6.809, 2.747, 4.318], [0.947, 5.263, 6.689], [7.844, 2.098, 10.453], [9.981, 6.121, 3.726], [4.584, 5.581, 7.159], [7.671, 4.541, 1.58], [4.799, 0.196, 5.923], [9.245, 7.405, 10.044], [10.128, 1.487, 4.561], [6.113, 8.194, 6.449], [5.462, 9.104, 3.305], [2.113, 5.097, 3.856], [1.575, 7.309, 9.409]]}}, "run_times": ["r²SCAN response to a field in our DFT code, 4 runs (97 to 100 atoms): 27 to 35 s each on one H100."]}